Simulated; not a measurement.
{"formula": "Sr6Fe(CN2)2N3", "space_group": "P2_12_12", "property": "refractive index and optical absorption", "method": {"name": "r²SCAN by independent particles, moved to HSE06's gap, without excitons, local fields, phonons or spin–orbit coupling", "program": "dft", "known_error": "We have no test on magnets, and in our tests on 54 other crystals with direct gaps over 1.2 eV, it missed the refractive index measured below the gap by 3% on average."}, "notes": ["In a magnet one shift for all transitions is crude, and those within an ion's own shell, which colour many such crystals, are missing. Its magnetic order, with its orbitals, has less symmetry than the given structure, and so adds to any difference between polarisations. Domains, or warmth, would average that part out.", "HSE06 can open a false gap in a magnetic chalcogenide, pnictide or intermetallic compound of V, Cr, Fe, Co or Ni that is really a metal, or make a real gap far too wide: in one of our tests three times the measured one.", "The onsets share the error of HSE06's gap. In our tests on 44 magnetic insulators of 3d metals, HSE06 missed the measured gap, mostly an edge of absorption, by 0.7 eV on average, and was usually too wide.", "The remaining notes are on the crystal's structure and ground state.", "r²SCAN can choose the wrong magnetic order, or give one to a crystal that really has none."], "caution": "Some of these results are doubtful; see the notes after them.", "values": {"refractive_index_at_long_wavelengths": 2.29, "electronic_permittivity": 5.27, "refractive_index_at_589_nm": 2.49, "refractive_index_at_589_nm_by_polarisation": {"along a": 2.69, "along b": 2.42, "along c": 2.36}, "birefringence_at_long_wavelengths": 0.176, "birefringence_at_589_nm": 0.392, "abbe_number": null, "onset_of_direct_absorption_at_1_per_μm_eV": 1.71, "onset_above_band_gap_eV": 0.02, "onset_of_direct_absorption_at_10_per_μm_eV": 2.12, "direct_absorption_at_589_nm_per_μm": 9.3, "efficiency_of_an_ideal_solar_cell_0.5_μm_thick_by_direct_absorption_percent": 28.4}, "structure": {"cell": {"a": 9.909, "b": 14.724, "c": 3.851}, "sites": [["Sr", "4c", 0.0712, 0.3903, 0.4456], ["Sr", "4c", 0.099, 0.8333, 0.9861], ["Sr", "4c", 0.244, 0.5572, 0.9458], ["Fe", "2a", 0, 0, 0.5183], ["C", "4c", 0.2266, 0.2195, 0.6795], ["N", "2b", 0, 0.5, 0.9383], ["N", "4c", 0.1333, 0.2484, 0.8591], ["N", "4c", 0.1681, 0.9448, 0.5224], ["N", "4c", 0.1712, 0.6922, 0.4712]], "relaxed_in": "r²SCAN", "starting_structure": "a measured one from the Crystallography Open Database"}, "ground_state": {"method": "r²SCAN", "program": "dft", "energy_above_hull_meV_per_atom": 0, "magnetic_order": "antiferromagnetic", "kind_of_order_is_decided_in_this_method": false}, "notes_on_the_results": {"notes": ["Every transition is moved up by 0.51 eV, which makes the least direct gap 1.68 eV, as in HSE06. That is also its band gap.", "The transition across r²SCAN's least direct gap is weak: its Kane energy 2|p|²/m is 0.23 eV, as a mean over polarisations (0.08 along a, 0.03 along b and 0.57 along c). Several states lie at each end, and the Kane energy is summed over those at one end. The first transition at that point whose mean Kane energy is 1 eV or more lies 1.16 eV higher.", "Some polarisation reaches 1 per μm at 1.69 eV, and at 1.99 eV all of them do, a spread of 0.30 eV. By axis, it is first reached at 1.98 eV along a, 1.87 eV along b and 1.69 eV along c.", "Up to 9 eV, the mean ε₂, smoothed, has peaks of 2.0 at 1.9 eV, 2.8 at 3.3 eV, 4.1 at 4.6 eV and 4.4 at 6.6 eV.", "Light of 589 nm lies above the direct gap, so the index there is the real part of a complex one, which we haven't tested and which can change fast with the wavelength. The mean index doesn't rise from 656 nm to 486, where it is 2.60 and 2.37, so it has no Abbe number.", "The mean indices, the absorption, its onsets and the efficiency are from n and k averaged over the three principal polarisations, whose permittivities are the eigenvalues of the complex tensor. The electronic permittivity is the mean of those eigenvalues in the static limit, and so needn't be the mean index squared. At 589 nm the three polarisations have indices of 2.34, 2.42 and 2.70, and coefficients 4πk/λ of 22, 2.1 and 3.3 per μm. The principal polarisations aren't all linear here, so their indices differ from those of linear ones, which give the birefringence. The calculated state has less symmetry than the space group, so the principal polarisations aren't those that the space group singles out, and this spectrum is that of one domain. The onsets that are given for single polarisations are for linear ones, which needn't be these. Where the polarisations differ much, a real film or powder can be far from their mean, depending on its grains' size and orientation.", "Sunlight (AM1.5G) offers 23.0 mA/cm² above the band gap of 1.68 eV, of which a film 500 nm thick on a mirror, with no reflection at its front, absorbs 22.3. With only the radiative loss of a perfect absorber with that gap, a film's efficiency would be 28.4%.", "The order of its spins splits polarisations that the given structure makes alike, so the spread of the onsets is unsure, and the birefringence may owe something to that order.", "The remaining notes are on the crystal's structure and ground state.", "The magnetic order is undecided, since the states that were compared may fill their orbitals differently.", "Without a U, the gap in r²SCAN of a compound with moments on an open d shell can be several times too narrow."]}, "run_times": {"this_property": ["HSE06 single point with band energies (64 atoms, 6 k-points, bands at 3 k-points, spin-polarised): 3.2 h on 32 vCPUs (AMD EPYC).", "r²SCAN single point with independent-particle optics (64 atoms, 48 k-points, 362 empty bands, spin-polarised): 87 min on 32 vCPUs (AMD EPYC).", "r²SCAN single point with independent-particle optics (64 atoms, 48 k-points, 1 k-point for the optics, 225 empty bands, spin-polarised): 9.0 min on 16 vCPUs (AMD EPYC).", "Together these used 150 vCPU-hours."]}}